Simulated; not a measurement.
{"formula": "Y5Ni2", "space_group": "C2/c", "property": "orbital make-up of the electronic states", "method": {"name": "r²SCAN, with Löwdin's projections of the states", "program": "our DFT code", "known_error": "In our tests on 61 crystals, our DFT code and VASP agreed within 0.05 eV on a centre and 1 point on a share nine times in ten, but another choice of orbitals often changes a share by 10 to 60% of itself, and typically moves a centre by 0.1 eV, or by 0.3 for an early metal's d and 0.7 for a metal's p."}, "notes": ["Our DFT code projects the states on free atoms' orbitals, made orthogonal by Löwdin's method, and our own script averages over energy, so counts and shares are approximate.", "A shell's centre is the mean energy of the middle 80% of its filled states, over all its element's atoms, and its marks are the means around their 10% and 90% points. Its count includes its share of the bonds, so a formally empty shell has one too.", "Energies are from the Fermi level, and states are counted down to −12 eV, or −17 for Y 4d. A shell may have gaps between its marks, so its centre is a mean and needn't be a level. Weight in a distant band can pull a mark far out, and the centre too.", "Densities of states are of both spins, and are converged to about 5%, except beside narrow peaks and in dips. Those at the Fermi level are averaged over about 0.1 eV, so beside a steep edge they take in its tail.", "The rest of the states lies in shells that aren't named, such as most elements' outer s, or in no orbital, as between the atoms. Most metals' empty p shells aren't projected on, so their neighbours' counts and shares take in part of that weight.", "The d shell of Y is wide enough to take in part of the neighbours' states, so its weight in the filled states and at the Fermi level can be too high."], "values": {"filled_shells": {"Y 4d": {"electrons_per_atom": 2.1, "centre_eV": -1.39, "lower_mark_eV": -2.8, "upper_mark_eV": -0.2}, "Ni 3d": {"electrons_per_atom": 8.9, "centre_eV": -2.06, "lower_mark_eV": -2.4, "upper_mark_eV": -1.6}}, "states_at_the_fermi_level_per_eV_per_atom": 1.12, "mean_states_per_eV_per_atom_in_ranges_from_the_fermi_level": {"−1.5 to 0 eV": 0.78, "−0.3 to 0 eV": 1.19, "0 to 0.3 eV": 1.15, "0 to 1.5 eV": 1.12}, "shares_at_the_fermi_level_percent": {"Y 4d": 73, "Ni 3d": 9, "the rest": 18}, "states_at_the_fermi_level_per_eV_per_atom_of_its_element": {"Y 4d": 1.14, "Ni 3d": 0.35}}, "structure": {"cell": {"a": 16.503, "b": 6.406, "c": 6.834, "beta": 96.03}, "sites": [["Y", "4e", 0, 0.0641, 0.25], ["Y", "8f", 0.096, 0.3938, 0.9186], ["Y", "8f", 0.2148, 0.0641, 0.3147], ["Ni", "8f", 0.1102, 0.2062, 0.5683]], "relaxed_in": "r²SCAN", "starting_structure": "a calculated one from the Alexandria database"}, "ground_state": {"method": "r²SCAN", "program": "our DFT code", "energy_above_hull_meV_per_atom": 6, "magnetic_order": "none"}, "notes_on_the_results": {"notes": ["Within 1.5 eV of the Fermi level the density of states, per eV and atom and averaged over about 0.1 eV, is highest (1.65) at +1.35 eV. Within 1.5 eV of the Fermi level it is lowest (0.43) at −1.10 eV."]}, "run_times": {"this_property": ["Our DFT code, r²SCAN single point with density of states (14 atoms, 6×6×6 k-mesh, 1,210-point k-mesh for the density of states): 95 s on 16 vCPUs (AMD EPYC)."]}}